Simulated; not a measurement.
{"property": "migration barrier, by several methods", "host": "AlN", "host_structure": "wurtzite", "defect": "interstitial Sn", "charge": 0, "unpaired_electrons": 0, "definition": "The highest point of the lowest path that was found on which the guest can travel without end in at least one direction, counted from the defect's lowest form (a form is a relaxed local minimum), at a fixed charge and spin. As for diffusion in equilibrium, the path needn't pass through that form, though a guest that starts there has to get out of it first. The guest may take a host atom's site while that atom stays beside it (within 3.3 Å for the lowest form, unless the path has a lower one, and about 4.7 Å on the way, or 0.3 Å more in the larger cell). It leaves out the energy to form the defect, and any trapping at others. That path is r²SCAN's, for travel within the (0 0 1) plane. A rough first look in r²SCAN tried the charges +4, +2 and 0. This one was taken as the lowest of those over part of the gap. It needn't be the stable one at a given Fermi level.", "in_every_method": "The structures are r²SCAN's, in fixed supercells on the host's r²SCAN lattice, and the other methods' values are at those. A method shares the doubts of those that it builds on. There is no zero-point, thermal or spin–orbit term, and the two functionals have no added dispersion term. The values are for supercells with no spin polarisation, and a state with opposite moments on two parts of the defect can be lower.", "check_against_measurements": "Only the two functionals were set against measurements of anything like this defect. The search can miss a lower form or path, which no later method would mend, and a measured barrier can include trapping or be along a harder direction.", "methods": [{"method": "r²SCAN", "program": "dft", "how": "Plane-wave PAW DFT, on the host's r²SCAN lattice, with the supercell fixed and all atoms free. Forms were relaxed from many starts and joined by climbing-image elastic bands, in r²SCAN at 420 eV, in 96 sites with one mean-value k-point. The search then went on from its low forms and hops in 300 sites with the Γ point. In all it took 253 relaxations and 193 bands in r²SCAN. r²SCAN's barrier is from single points on the deciding structures, at 520 eV with one mean-value k-point. Those runs were made earlier, and aren't among the times below.", "known_error": "It missed 10 loosely measured barriers of interstitials, most in nitrides, by 0.43 eV on average (at worst 1.15 too low).", "doubts": ["Some of these results are doubtful; see the notes after them."], "barrier_eV": 1.25, "notes_on_the_results": {"doubts": ["r²SCAN's barrier changed by +0.33 eV from the smaller supercell to the larger, so it may not be converged in the cell's size."]}}, {"method": "HSE06", "program": "dft", "how": "r²SCAN's value, plus the change from r²SCAN to HSE06 in self-consistent single points, in 96 sites at 520 eV with one mean-value k-point.", "known_error": "With its own structures it did about as well as r²SCAN on those.", "doubts": ["Some of these results are doubtful; see the notes after them."], "barrier_eV": 1.29, "notes_on_the_results": {"doubts": ["r²SCAN's value in the smaller cell, where this and the later corrections are taken, differs from the larger cell's by 0.35 eV."]}}, {"method": "RPA+ on r²SCAN's orbitals", "program": "dft", "how": "r²SCAN's value, plus the change from r²SCAN to exact exchange with random-phase correlation and a local short-range correction, evaluated once on r²SCAN's orbitals. That is for the whole cell of 96 sites at 500 eV, without the cores' correlation, at the one k-point (½, ½, 0).", "known_error": "It wasn't checked on this sort of defect, and was no nearer than r²SCAN to other guests' measured barriers. Another k-point moved its change by up to 0.24 eV in a test with a small gap, and by 0.03 or less in four others.", "barrier_eV": 1.42, "each_run_with_its_scf": ["8.1 minutes on 32 vCPUs, with 18 GiB", "8.7 minutes on 32 vCPUs, with 18 GiB"]}, {"method": "RPA+ on HSE06's orbitals", "program": "dft", "how": "HSE06's value, plus the change from HSE06 to exact exchange with random-phase correlation and a local short-range correction, evaluated once on HSE06's orbitals. That is for the whole cell of 96 sites at 500 eV, without the cores' correlation, at the one k-point (½, ½, 0).", "known_error": "It wasn't checked on this sort of defect, and was no nearer than r²SCAN to other guests' measured barriers. Other k-points moved its change by up to 0.05 eV in five hops in Si and Ge.", "barrier_eV": 1.42, "each_run_with_its_scf": ["9.1 minutes on 32 vCPUs, with 25 GiB", "10.0 minutes on 32 vCPUs, with 25 GiB"]}, {"method": "CCSD(T) embedded in RPA+", "program": "dft", "how": "The value in RPA+ on HSE06's orbitals, plus the change when coupled cluster with singles, doubles and perturbative triples replaces it for a region around the defect, in the same cell and at the same k-point. It keeps about 8 to 11 virtual natural orbitals for each occupied one, with an MP2 correction for more. The rest of the crystal stays in RPA+.", "known_error": "It wasn't checked on this sort of defect, and was no nearer than r²SCAN to other guests' measured barriers. A larger region or more virtual orbitals moved it by up to 0.03 eV in five simple closed-shell hops.", "why_null": "It wasn't run, since a region of whole shells, with all the nearest neighbours of the atoms that change, would have over about 48 occupied orbitals, the limit that was set for these machines' memory.", "barrier_eV": null}], "structures": {"about": "r²SCAN's places in the smaller cell, in Å, of the atoms near the change, at the minimum and then at the saddle, where like atoms are paired by nearness. The saddle needn't lie beside the minimum, so the arrows needn't show a single hop, and an atom's periodic image may be nearer to the guest than the place that is shown.", "unit_cell_ang": [[3.107, 0.0, 0.0], [-1.553, 2.69, 0.0], [0.0, 0.0, 4.978]], "supercell_ang": [[0.0, 0.0, 9.957], [0.0, 10.762, 0.0], [-9.32, 5.381, 0.0]], "atoms": ["Sn 0.00 0.00 0.00 → 0.71 1.37 -0.36", "N 1.26 2.74 0.57 → 1.23 2.78 1.49", "N -0.94 0.53 1.68 → -0.25 0.20 1.52", "Al 1.29 2.79 -1.40 → 1.39 2.84 -2.20", "Al -0.34 2.22 1.47 → -0.43 2.02 1.78", "Al -2.10 -0.84 1.47 → -1.80 -0.78 1.28", "N 1.34 4.61 -1.91 → 1.35 4.69 -2.08", "Al 1.33 4.60 1.12 → 1.32 4.62 1.27", "N -0.22 2.06 -2.22 → -0.34 1.99 -2.40", "Al -0.30 0.16 3.42 → -0.23 0.01 3.53", "Al 1.74 -1.02 1.29 → 1.34 -0.81 1.32", "N 2.88 1.89 -1.91 → 3.03 1.86 -2.17", "Al 2.88 1.86 1.13 → 2.91 1.92 1.31", "Al 1.44 2.89 3.68 → 1.41 2.86 3.53", "N 1.46 2.87 -4.42 → 1.44 2.85 -4.37", "Al -0.30 0.17 -2.35 → -0.25 0.06 -2.19", "N -1.95 -0.92 3.38 → -1.89 -0.87 3.20", "N -0.19 2.13 3.38 → -0.32 1.97 3.62", "Al 1.35 4.62 -3.80 → 1.36 4.71 -3.99", "N 1.35 4.63 3.01 → 1.35 4.73 3.19", "N 1.38 -0.81 3.13 → 1.44 -0.87 3.21", "N 2.90 1.91 3.02 → 3.01 1.86 3.20", "N 3.06 0.07 0.54 → 2.85 0.13 0.57", "Al 2.92 1.91 -3.81 → 3.03 1.87 -4.03", "Al -3.23 1.85 1.14 → -3.33 1.89 1.11", "N 1.42 -0.83 -2.15 → 1.44 -0.86 -2.15", "Al 2.91 0.07 -1.38 → 2.92 0.11 -1.45", "N -3.43 0.06 0.53 → -3.31 0.09 0.56", "N -1.78 2.92 0.53 → -1.71 2.77 0.58", "Al -0.21 2.06 -4.12 → -0.29 1.95 -4.29", "Al -1.73 2.81 -1.38 → -1.74 2.79 -1.42", "N -1.89 -0.86 -2.21 → -1.85 -0.85 -2.09", "N -3.33 1.91 3.04 → -3.34 1.90 3.01", "N -1.75 -2.48 0.57 → -1.77 -2.53 0.56", "Al -0.21 5.51 -1.34 → -0.18 5.48 -1.35", "N 1.46 -2.71 0.54 → 1.33 -2.54 0.56", "Al 4.43 2.79 -1.34 → 4.43 2.78 -1.37", "Al 2.90 5.48 -1.35 → 2.88 5.48 -1.35", "N 2.88 5.44 0.53 → 2.85 5.47 0.55", "N -0.21 5.52 0.55 → -0.20 5.49 0.56", "N 4.42 2.78 0.55 → 4.40 2.79 0.55", "Al 1.38 -2.57 -1.38 → 1.35 -2.55 -1.36", "Al -1.86 2.89 3.70 → -1.95 2.91 3.76", "Al -3.44 0.15 3.70 → -3.38 0.12 3.65"]}, "run_times": ["r²SCAN single point, in the DFT code, 2 runs (97 atoms): 7 s each on 16 vCPUs (AMD EPYC).", "HSE06 single point, in the DFT code, 2 runs (97 atoms): 26 to 29 s each on 16 vCPUs (AMD EPYC).", "RPA+ single point on r²SCAN's orbitals, in the DFT code, 2 runs (97 atoms): 486 to 526 s each on 32 vCPUs (AMD EPYC).", "RPA+ single point on HSE06's orbitals, in the DFT code, 2 runs (97 atoms): 545 to 601 s each on 32 vCPUs (AMD EPYC)."]}